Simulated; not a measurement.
{"formula": "Ba2YMoO6", "space_group": "P-1", "property": "band gap and magnetic moments under pressure", "method": {"name": "r²SCAN+U (U = 2.7 eV on Mo), from cells of slightly less and more volume with the shape and atoms relaxed, at 0 K", "program": "dft", "known_error": "In our tests of r²SCAN on nine mostly stiff crystals without moments, the gap's dE/d ln V was on average 1.0 eV from the measured one and its dE/dP 7 meV per GPa, though a soft crystal's error per GPa can be many times that, and those tests say nothing of a magnet's slopes."}, "notes": ["The remaining notes are on the crystal's structure and ground state.", "The crystal's structure is within 0.1 Å of space group C2/m.", "The gap in r²SCAN+U may be too narrow, but a U on Mo or W can also open a gap in a crystal that is really a metal.", "r²SCAN+U can choose the wrong magnetic order, or give one to a crystal that really has none.", "A U can give moments to a compound with one d electron that really has none, as it does the metal SrVO₃, and VO₂, whose ions really pair.", "With a U, an order of the d orbitals can distort a crystal far more than it really does."], "caution": "Some of these results are doubtful; see the notes after them.", "values": {"gap_slope_with_pressure_meV_per_GPa": null, "gap_slope_with_log_volume_eV": null, "least_direct_gap_slope_with_log_volume_eV": null, "log_moment_slope_with_log_volume": null, "hydrostatic_bulk_modulus_GPa": null}, "structure": {"cell": {"a": 5.915, "b": 5.927, "c": 5.932, "alpha": 119.29, "beta": 119.25, "gamma": 91.13}, "sites": [["Ba", "2i", 0.249, 0.7485, 0.4977], ["Y", "1a", 0, 0, 0], ["Mo", "1e", 0.5, 0.5, 0], ["O", "2i", 0.2407, 0.7157, 0.9993], ["O", "2i", 0.2648, 0.2647, 0.5247], ["O", "2i", 0.2897, 0.2469, 0.9955]], "relaxed_in": "r²SCAN+U (U = 2.7 eV on Mo)", "starting_structure": "a calculated one from the Materials Cloud three-dimensional crystals database, as copied in the data set Massive Atomic Diversity"}, "ground_state": {"method": "r²SCAN+U", "program": "dft", "energy_above_hull_meV_per_atom": 0, "band_gap_eV": 0.91, "magnetic_order": "antiferromagnetic"}, "notes_on_the_results": {"notes": ["Under pressure the cell's shape doesn't follow smoothly, so the numbers that follow may be far off, and don't count as results. With 2% less and more volume (steps of 0.02 in ln V), and the shape and atoms relaxed, in the same magnetic order, the pressure changes by +3.00 and −2.74 GPa, which is a bulk modulus of 143 GPa. Each 1% of volume changes a by 0.37%, b by 0.31% and c by 0.32%, and the angles too. The r²SCAN+U gap changes by +7 meV when squeezed and by +7 meV when stretched. Those make no single slope. The squeezed side alone gives a dE/d ln V of −0.37 eV and the stretched side 0.36, and neither counts as a result. The least direct gap changes by +10 meV when squeezed and by +7 meV when stretched. Those make no single slope. The squeezed side alone gives a dE/d ln V of −0.49 eV and the stretched side 0.34, and neither counts as a result. The integral of the spin density's size, which is 0.12 μB per atom, changes by −1.00% when squeezed and by +0.85% when stretched, so d ln m/d ln V is 0.46.", "Its elastic constants didn't settle whether the structure is mechanically stable, and these results are for it with its symmetry kept.", "The remaining notes are on the crystal's structure and ground state.", "The crystal's relaxation began in space group Fm-3m with 10 atoms in the primitive cell, and didn't keep that symmetry.", "Against the structure on which the magnetic orders were first compared, the lowest one's relaxation strains the crystal by up to 1.5% and shifts atoms by up to 0.20 Å."]}, "run_times": {"this_property": ["r²SCAN+U relaxation in a fixed cell, 11 runs (40 atoms, 72 k-points, spin-polarised): from 1.8 min (2 steps) to 8.6 min (9 steps) on 16 vCPUs (AMD EPYC), summing to 65 min.", "r²SCAN+U single point with band energies, 3 runs (40 atoms, 72 k-points, bands at 53 k-points, spin-polarised): 87 s to 1.7 min each on 16 vCPUs (AMD EPYC), summing to 4.7 min.", "Together these used 19 vCPU-hours."]}}